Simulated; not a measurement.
{"reaction": "[Ru(NH₃)₃(H₂O)₃]²⁺ + NH₃ ⇌ [Ru(NH₃)₄(H₂O)₂]²⁺ + H₂O", "what": "Binding of NH₃, to give Ru(II) with 4 × ammonia, at a net charge of +2", "ligand": {"name": "ammonia", "as_a_neutral_molecule": "NH₃", "SMILES_without_its_movable_protons,_and_with_its_donors_numbered": "[NH3:1]"}, "about": "An equilibrium in water at 25 °C and infinite dilution, of the sort that decides what wet etches, cleans and polishes dissolve and keep in solution. A complex here has one central atom, and is given in its lowest form found, with whatever number of bound waters that has. Ions and ligands are crossed to fill series, so many of these species would really precipitate, polymerise or react further, or form too slowly to be seen, and none of that is considered.", "series": ["Binding of NH₃, to give M(II) with 4 × ammonia, at a net charge of +2", "Binding of L, with a charge of 0, to give Ru(II) with 4 × L, at a net charge of +2", "Binding of NH₃, to give Ru(II) with n × ammonia, at a net charge of +2"], "method": {"solvent": "There are two models of the water, both inside a continuum. The fuller one gives each solute 12 explicit outer waters, beyond any that are bound to its centre. The other has no outer waters. The continuum has no hydrogen bonds, and hydrates small or highly charged ions too weakly, so without outer waters a reaction that neutralises charge is often too favourable by many powers of ten.", "structures": "The learned potential OrbMol-v2, with a cheap continuum and corrections from DFT, searched the number of bound waters, the donors, the protons' places, the shape and the conformation. The lowest forms were then relaxed in B3LYP-D4 by PySCF, in C-PCM water with SMD's radii, with def2-SVP on H to F, def2-TZVP on heavier atoms (less the main groups' f functions), and diffuse functions on N, chalcogens and halogens. They were ranked by their free energy in ωB97M-V, the main method, less 8 kJ/mol for each bound water, which is our estimate of its gain from outer waters. The lowest was given outer waters, as were any close second and any likely form with one or two more bound waters, which may last only among outer ones. The lowest of those was then taken, by that method and the potential's vibrations, or by DFT's own where those were in doubt. It's used in every method. The model with no outer waters uses the form from which that cluster was begun, which needn't be its own lowest. Except under its clusters, a species is described below as it is with no outer waters.", "outer_waters": "The learned potential searched about 250 arrangements of the outer waters on that form, and B3LYP-D4 relaxed the whole of the likeliest cluster in which the solute keeps its protons and ligands. Its vibrations are from one-sided differences of DFT's forces, less the potential's estimate of their anharmonic error. A solute X has the chemical potential of X(H₂O)₁₂, less that of (H₂O)₁₂ at a twelfth of the liquid's concentration. One minimum so stands for the liquid's many arrangements. Bound waters may come off as it relaxes, which leaves more than 12 outer ones, and those further ones are subtracted at water's own chemical potential. The solute's conformation isn't searched again among the waters, so it may keep an inner hydrogen bond that they would really open. A free ligand, or an ion with only water's ligands, usually has the mean of two or three independent searches. Any CCSD(T) value with outer waters is ωB97M-V's, plus what CCSD(T) changes in the reaction without them, in which each proton is for this counted as H₃O⁺ less H₂O. There is none if a species has another form among the waters.", "free_energies": "All methods share the terms for nuclear motion: a rigid rotor with B3LYP-D4's unscaled harmonic vibrations, from differences of its forces, with Grimme's free-rotor entropy for modes under about 100 cm⁻¹. Small imaginary wavenumbers, which waters' nearly free turns often give, count as real. The terms include the spin's multiplicity and the symmetry number, which for a complex and its clusters is that of its donors on the nearest ideal polyhedron, halved if it's chiral and its ligand isn't. A linear complex has the whole molecule's, if that is larger. Other forms, conformers and orbital degeneracy aren't counted. Solutes are at 1 mol/L, and water is the pure liquid.", "energies": "Final energies are single points by PySCF, in the def2-TZVPD basis with density fitting, in SMD's continuum of water at 25 °C, with SMD18's radii for Br and I and at least 2 Å for each metal. Elements past Kr have def2's scalar-relativistic core potentials, and there is no other relativity, no spin–orbit coupling and no counterpoise correction. The second continuum is C-PCM, with 1.2 times the van der Waals radii (1.32 Å for H, and at least 2.4 Å for metals) and no surface tensions. The values in a vacuum are on the same structures. There most ions with two or more negative charges don't bind their last electrons, which only the basis holds in. CCSD(T) is a composite estimate of its basis limit in a vacuum, with ωB97M-V's solvation energy added: Hartree–Fock in quadruple zeta, MP2's correlation extrapolated from triple and quadruple zeta (both by PySCF), and Psi4's DLPNO-CCSD(T) less its local MP2 in triple zeta, with its normal cut-offs, but for a tight one on pairs and looser ones on triples. The bases are jun-cc-pV(n+d)Z for H, B to F and Al to Cl, cc-pwCVnZ for the d block, and aug-cc-pwCVnZ less its highest diffuse shell for the heavier p block, with core potentials from Cu on. The d block's outer cores and the heavier p block's d shells are correlated, and other cores are frozen. On 14 small reactions of ours, the local approximation was 0.014 eV (0.6% of their mean size) from canonical CCSD(T) on average, and at most 0.04 eV (3%), and bound every complex a little too weakly. ", "water": "With outer waters, a water molecule's chemical potential is the step from (H₂O)₁₂ to (H₂O)₁₃, by the means of about 16 searches of each. Without them, it's that of one molecule in the continuum, at 55.34 mol/L.", "properties": "Charges, spins and Wiberg's bond orders are of ωB97M-V's orbitals in SMD, in intrinsic atomic orbitals that are built on the free atoms' Hartree–Fock orbitals. The frontier levels are that calculation's too, where the lowest empty one is often a diffuse state, and the dipole is about the centre of mass.", "tests": "Of 464 species that were searched again with twice the starts, 13 came out over 14 kJ/mol lower with outer waters, which is 2.5 powers of ten in a constant, and 13 as much higher. The largest fall was 25 kJ/mol. Of 925 searches of outer waters on ions that had several, 1 ended over 25 kJ/mol above their middle one, or the lower of two. Such a stray is left out, but wouldn't be noticed in a complex with a ligand, which nearly always has only one. In 189 reactions with no outer waters, ωB97M-V/def2-QZVPPD was 2.9 kJ/mol from the main method on average (4.2% of their free energies' mean size). In 189 reactions with no outer waters, ωB97M-V by Psi4 was 0.9 kJ/mol from the main method on average (1.3% of their free energies' mean size).", "runs": "The runs below include those on rival forms, whose warnings needn't apply to the forms that are used."}, "results": [{"model": "with 12 outer waters", "equation": "[Ru(NH₃)₃(H₂O)₃]²⁺ + NH₃ ⇌ [Ru(NH₃)₄(H₂O)₂]²⁺ + H₂O", "known_error": "Against 553 binding constants that were measured, or follow from measured constants, ωB97M-V's values with 12 outer waters were 2.5 powers of ten off on average (50% of their mean size), with a mean error of +1.8. The other methods' average misses were: PBE0-D3(BJ) 3.3, r²SCAN-D4 2.9, CCSD(T) 2.5 (on 131). Between like-charged cases that differ only in the ion or the ligand, the 2741 changes were off by 67% of their measured mean size, and 92% of the 1754 of a power of ten or more had the right sign. Within one oxidation state, the 2708 changes were off by 67% of their measured mean size, and 92% of the 1736 of a power of ten or more had the right sign. The check of ωB97M-V, whose marks were 2 powers of ten, 50% and 85%, was missed. For the 270 with a ligand that we class, like this one, as binding by one donor, the mean error was +0.3, with a standard deviation of 1.9. For the 78 with this case's charges, the mean error was +2.4, with a standard deviation of 1.8. For the 23 with this ligand, the mean error was +1.3, with a standard deviation of 1.1. Too few have this ion to give an error for those.", "scatter": "Independent searches of one solute's outer waters scatter by about 6 kJ/mol, which here is a standard deviation of about 1.5 in the value.", "log₁₀ K of binding": {"ωB97M-V": 6.0, "PBE0-D3(BJ)": 5.0, "r²SCAN-D4": 5.5, "CCSD(T)": 6.4}, "agreement": "The 4 methods agree in sign, and span 1.4, or 23% of ωB97M-V's value. They share the structures and the model of the water, whose errors aren't in that spread."}, {"model": "with no outer waters", "equation": "[Ru(NH₃)₃(H₂O)₃]²⁺ + NH₃ ⇌ [Ru(NH₃)₄(H₂O)₂]²⁺ + H₂O", "known_error": "Against 553 binding constants that were measured, or follow from measured constants, ωB97M-V's values with no outer waters were 9.3 powers of ten off on average (185% of their mean size), with a mean error of +9.3. The other methods' average misses were: PBE0-D3(BJ) 10.0, r²SCAN-D4 10.1, LC-ωPBE-D3(BJ) 10.4, CCSD(T) 9.1 (on 188). Between like-charged cases that differ only in the ion or the ligand, the 2741 changes were off by 121% of their measured mean size, and 93% of the 1754 of a power of ten or more had the right sign. Within one oxidation state, the 2708 changes were off by 120% of their measured mean size, and 93% of the 1736 of a power of ten or more had the right sign. The check of ωB97M-V, whose marks were 2 powers of ten, 50% and 85%, was missed. For the 270 with a ligand that we class, like this one, as binding by one donor, the mean error was +6.9, with a standard deviation of 5.1. For the 78 with this case's charges, the mean error was +4.3, with a standard deviation of 3.5. For the 23 with this ligand, the mean error was +3.0, with a standard deviation of 1.5. Too few have this ion to give an error for those.", "log₁₀ K of binding": {"ωB97M-V": 7.3, "PBE0-D3(BJ)": 8.4, "r²SCAN-D4": 7.8, "LC-ωPBE-D3(BJ)": 8.3, "CCSD(T)": 7.8}, "agreement": "The 5 methods agree in sign, and span 1.1, or 15% of ωB97M-V's value. They share the structures and the model of the water, whose errors aren't in that spread.", "in_another_continuum": {"ωB97M-V in C-PCM": 6.7}}], "free_energy's_parts_kJ_per_mol": {"ωB97M-V energy in a vacuum": -56.0, "ωB97M-V SMD solvation": 1.1, "B3LYP-D4 nuclear motion, with spin and symmetry": 13.2, "total with no outer waters": -41.7, "ωB97M-V change to the model with outer waters": 7.6, "total with 12 outer waters": -34.1}, "second_search": {"about": "The species were searched again, with twice the starts and other random numbers, and their outer waters once more. The record's other values are the first search's.", "equation": "[Ru(NH₃)₃(H₂O)₃]²⁺ + NH₃ ⇌ [Ru(NH₃)₄(H₂O)₂]²⁺ + H₂O", "ωB97M-V's log₁₀ K of binding": {"with 12 outer waters": 7.6, "with no outer waters": 6.7}, "ωB97M-V_free_energy_above_the_first_search's_form_with_no_outer_waters_kJ_per_mol": {"[Ru(NH₃)₃(H₂O)₃]²⁺": -3.9, "NH₃": 0.0, "[Ru(NH₃)₄(H₂O)₂]²⁺": -0.5}}, "species": [{"species": "[Ru(NH₃)₃(H₂O)₃]²⁺", "spin": "singlet", "spins_tried": ["singlet"], "coordination_number": 6, "shape": "octahedral", "opposite_each_other": ["H₂O and NH₃", "H₂O and NH₃", "H₂O and NH₃"], "bonds_to_the_centre": [{"donor": "NH₃", "B3LYP-D4_lengths_Å": [2.104, 2.104, 2.104], "ωB97M-V_bond_orders": [0.43, 0.43, 0.43]}, {"donor": "H₂O", "B3LYP-D4_lengths_Å": [2.198, 2.198, 2.198], "ωB97M-V_bond_orders": [0.23, 0.23, 0.23]}], "ωB97M-V_charges_e": {"Ru": 0.8, "NH₃, on average": 0.25, "H₂O, on average": 0.15}, "most_positive_proton": {"on": "O", "ωB97M-V_charge_e": 0.43, "B3LYP-D4_bond_length_Å": 0.971}, "ωB97M-V_levels_eV": {"highest filled": -7.83, "lowest empty": 0.447}, "ωB97M-V_dipole_D": 1.89, "ωB97M-V_SMD_solvation_energy_kJ_per_mol": -841.2, "CCSD_T1_diagnostic": 0.014, "B3LYP-D4_zero_point_energy_kJ_per_mol": 504.2, "symmetry_number": 3, "searched": {"relaxations by the learned potential": 352, "constitutions ranked by DFT": 6, "forms that DFT began to relax": 8}, "its_clusters_with_outer_waters": [{"hydrogen_bonds_given_to_the_outer_waters": 9, "hydrogen_bonds_taken_from_them": 3, "ωB97M-V_charge_on_them_e": 0.33, "B3LYP-D4_bonds_to_the_centre_Å": {"NH₃": [2.111, 2.112, 2.116], "H₂O": [2.184, 2.198, 2.211]}, "ωB97M-V_chemical_potential_less_that_with_no_outer_waters_kJ_per_mol": -11.3}]}, {"species": "NH₃", "spin": "singlet", "most_positive_proton": {"on": "N", "ωB97M-V_charge_e": 0.304, "B3LYP-D4_bond_length_Å": 1.023}, "ωB97M-V_most_negative_donor's_charge_e": -0.91, "ωB97M-V_levels_eV": {"highest filled": -10.225, "lowest empty": 1.528}, "ωB97M-V_dipole_D": 2.06, "ωB97M-V_SMD_solvation_energy_kJ_per_mol": -13.8, "CCSD_T1_diagnostic": 0.0081, "B3LYP-D4_zero_point_energy_kJ_per_mol": 88.7, "symmetry_number": 3, "searched": {"relaxations by the learned potential": 88, "constitutions ranked by DFT": 1, "forms that DFT began to relax": 1}, "its_clusters_with_outer_waters": [{"hydrogen_bonds_given_to_the_outer_waters": 0, "hydrogen_bonds_taken_from_them": 1, "ωB97M-V_charge_on_them_e": -0.11, "ωB97M-V_chemical_potential_less_that_with_no_outer_waters_kJ_per_mol": 13.4}, {"hydrogen_bonds_given_to_the_outer_waters": 0, "hydrogen_bonds_taken_from_them": 1, "ωB97M-V_charge_on_them_e": -0.12, "ωB97M-V_chemical_potential_less_that_with_no_outer_waters_kJ_per_mol": 7.4}, {"hydrogen_bonds_given_to_the_outer_waters": 1, "hydrogen_bonds_taken_from_them": 1, "ωB97M-V_charge_on_them_e": -0.1, "ωB97M-V_chemical_potential_less_that_with_no_outer_waters_kJ_per_mol": 12.0}]}, {"species": "[Ru(NH₃)₄(H₂O)₂]²⁺", "spin": "singlet", "spins_tried": ["singlet"], "coordination_number": 6, "shape": "octahedral", "opposite_each_other": ["H₂O and NH₃", "H₂O and NH₃", "NH₃ and NH₃"], "bonds_to_the_centre": [{"donor": "NH₃", "B3LYP-D4_lengths_Å": [2.108, 2.11, 2.145, 2.146], "ωB97M-V_bond_orders": [0.43, 0.42, 0.36, 0.36]}, {"donor": "H₂O", "B3LYP-D4_lengths_Å": [2.2, 2.204], "ωB97M-V_bond_orders": [0.23, 0.23]}], "ωB97M-V_charges_e": {"Ru": 0.77, "NH₃, on average": 0.24, "H₂O, on average": 0.15}, "most_positive_proton": {"on": "O", "ωB97M-V_charge_e": 0.429, "B3LYP-D4_bond_length_Å": 0.971}, "ωB97M-V_levels_eV": {"highest filled": -7.688, "lowest empty": 0.51}, "ωB97M-V_dipole_D": 3.29, "ωB97M-V_SMD_solvation_energy_kJ_per_mol": -823.1, "CCSD_T1_diagnostic": 0.0139, "B3LYP-D4_zero_point_energy_kJ_per_mol": 540.4, "symmetry_number": 2, "searched": {"relaxations by the learned potential": 440, "constitutions ranked by DFT": 6, "forms that DFT began to relax": 8}, "B3LYP-D4_harmonic_wavenumbers_cm⁻¹": "66i 34 63 71 95 108 123 150 161 163 167 174 197 202 211 332 338 402 418 440 444 496 521 614 622 656 674 695 704 716 724 729 741 1262 1264 1283 1290 1595 1596 1596 1597 1598 1600 1602 1602 1604 1612 3424 3425 3427 3429 3518 3520 3522 3522 3526 3526 3527 3530 3740 3743 3811 3814", "B3LYP-D4_atoms_Å": "Ru 0.000 0.000 0.000; N -1.097 1.078 1.496; H -2.107 1.083 1.323; H -0.979 0.693 2.438; H -0.823 2.063 1.564; N -0.505 -1.829 0.923; H 0.242 -2.528 0.863; H -0.717 -1.738 1.921; H -1.330 -2.268 0.503; N 1.750 0.132 1.167; H 2.361 -0.686 1.079; H 1.567 0.231 2.171; H 2.329 0.938 0.911; N 1.077 -1.068 -1.519; H 0.454 -1.536 -2.184; H 1.684 -0.467 -2.085; H 1.687 -1.802 -1.146; O -1.805 -0.156 -1.254; O 0.468 1.900 -1.005; H -1.870 0.557 -1.910; H -2.640 -0.111 -0.759; H 0.585 2.655 -0.405; H 1.278 1.883 -1.540", "its_clusters_with_outer_waters": [{"hydrogen_bonds_given_to_the_outer_waters": 7, "hydrogen_bonds_taken_from_them": 2, "ωB97M-V_charge_on_them_e": 0.25, "B3LYP-D4_bonds_to_the_centre_Å": {"NH₃": [2.108, 2.114, 2.146, 2.149], "H₂O": [2.208, 2.209]}, "ωB97M-V_chemical_potential_less_that_with_no_outer_waters_kJ_per_mol": -1.8}], "the_first_cluster's_B3LYP-D4_atoms_Å": "Ru 0.000 0.000 0.000; N -1.140 0.965 1.546; H -2.115 0.659 1.536; H -0.807 0.805 2.497; H -1.154 1.981 1.430; N -0.371 -1.941 0.750; H 0.468 -2.527 0.746; H -0.718 -1.949 1.713; H -1.068 -2.452 0.201; N 1.784 0.075 1.121; H 2.523 -0.526 0.746; H 1.634 -0.226 2.088; H 2.191 1.012 1.175; N 1.097 -0.888 -1.617; H 0.497 -1.194 -2.387; H 1.777 -0.235 -2.018; H 1.635 -1.715 -1.341; O -1.893 -0.146 -1.126; O 0.424 2.024 -0.779; H -2.098 0.726 -1.547; H -2.605 -0.334 -0.472; H 0.549 2.621 -0.002; H 1.312 2.006 -1.220; O 3.629 3.142 0.677; H 3.907 2.612 1.460; H 2.713 3.410 0.909; O 0.957 3.483 1.474; H 0.531 4.323 1.700; H 1.001 2.963 2.314; O 1.354 1.979 3.767; H 1.187 2.448 4.598; H 0.968 1.078 3.887; O -3.505 -1.091 0.958; H -4.431 -0.820 1.055; H -3.538 -1.998 0.549; O 0.467 -0.637 3.962; H 0.692 -0.984 4.838; H -0.450 -0.952 3.789; O -3.034 -2.883 -4.807; H -3.920 -2.489 -4.838; H -2.550 -2.445 -5.525; O -2.150 -1.483 3.400; H -2.408 -2.352 3.740; H -2.679 -1.358 2.578; O -3.455 -3.490 -0.305; H -2.855 -3.274 -1.067; H -3.003 -4.190 0.188; O -1.951 2.385 -2.070; H -1.030 2.409 -1.713; H -1.862 2.514 -3.026; O -1.816 -2.654 -2.309; H -2.246 -2.686 -3.192; H -1.823 -1.709 -2.039; O 2.981 1.836 -1.630; H 3.294 2.378 -2.369; H 3.328 2.283 -0.813; O 4.058 1.765 3.075; H 3.119 1.799 3.372; H 4.251 0.821 2.971"}], "run_times": ["a search by a learned potential (OrbMol-v2, with a cheap continuum), with single points by B3LYP-D4 in C-PCM water in PySCF, 4 runs (3 to 22 atoms): 18 to 191 s each on 8 vCPUs (AMD EPYC, Intel Xeon).", "relaxation of the likeliest forms by B3LYP-D4 in C-PCM water, in PySCF, 5 runs (22 to 23 atoms): 103 to 703 s each on 8 vCPUs (AMD EPYC).", "a search by a learned potential (OrbMol-v2, with a cheap continuum), with single points and forces by B3LYP-D4 in C-PCM water in PySCF (22 atoms): 296 s on 8 vCPUs (AMD EPYC).", "relaxation of the likeliest forms by B3LYP-D4 in C-PCM water, in PySCF, 3 runs (3 to 4 atoms): 17 to 25 s each on 4 vCPUs (AMD EPYC).", "vibrations by B3LYP-D4 in C-PCM water, in PySCF, 3 runs (3 to 4 atoms): 5 to 12 s each on 4 vCPUs (AMD EPYC).", "def2-TZVPD single points in PySCF, in four functionals in SMD water, and in ωB97M-V also in C-PCM and a vacuum, 15 runs (3 to 23 atoms): 11 to 502 s each on 4 vCPUs (AMD EPYC, Intel Xeon).", "vibrations by B3LYP-D4 in C-PCM water, in PySCF, 4 runs (22 to 23 atoms): 369 to 447 s each on 16 vCPUs (AMD EPYC, Intel Xeon).", "a search of outer waters by a learned potential (OrbMol-v2, with a cheap continuum), 8 runs (40 to 59 atoms): 514 to 1,241 s each on 32 vCPUs (AMD EPYC, Intel Xeon).", "relaxation with outer waters by B3LYP-D4 in C-PCM water, in PySCF, 8 runs (40 to 59 atoms): 252 to 1,432 s each on 16 vCPUs (AMD EPYC).", "vibrations with outer waters by B3LYP-D4 in C-PCM water, in PySCF, 12 runs (40 to 59 atoms): 763 to 3,197 s each on 32 vCPUs (AMD EPYC, Intel Xeon).", "def2-TZVPD single points in PySCF, in three functionals in SMD water, 4 runs (58 to 59 atoms): 1,157 to 1,912 s each on 16 vCPUs (AMD EPYC, Intel Xeon).", "def2-TZVPD single points in PySCF, in three functionals in SMD water, 4 runs (40 atoms): 647 to 699 s each on 8 vCPUs (AMD EPYC).", "a search by a learned potential (OrbMol-v2, with a cheap continuum), with single points by B3LYP-D4 in C-PCM water in PySCF, 3 runs (23 to 25 atoms): 142 to 329 s each on 16 vCPUs (AMD EPYC).", "a search by a learned potential (OrbMol-v2, with a cheap continuum), with single points and forces by B3LYP-D4 in C-PCM water in PySCF, 3 runs (23 to 25 atoms): 211 to 325 s each on 16 vCPUs (AMD EPYC)."]}